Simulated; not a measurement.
{"material": "amorphous Hf₈₁Al₁₉ oxide", "nominal_atomic_percent": {"Al": 6.54, "Hf": 27.88, "O": 65.58}, "how_its_cells_were_made": "The learned potential PET-MAD-S 1.6 cooled 6 melts of about 99 atoms (starting temperature 4300 to 4500 K) at 96 to 290 K/ps, with its pressure corrected to DFT's, to 45% of their starting temperature, and then to 300 K in a few ps. VASP, in r²SCAN+rVV10 without spin, then relaxed each glass's atoms and volume at 0 K. Springs kept the hot anions from pairing. So fast a quench leaves more disorder than a real glass has, and the composition may really crystallise or unmix.", "cell": "Number 3 of 6. One cell's values scatter about the glass's.", "atoms_in_the_cell": {"Al": 8, "Hf": 28, "O": 68}, "structure": {"method": "A learned potential's quench, last relaxed in r²SCAN+rVV10 by our DFT code.", "cubic_cell_side_angstrom": 10.531, "positions_angstrom": {"Al": [[10.5, 0.0, 6.65], [1.82, 3.62, 2.53], [2.72, 5.35, 7.82], [7.36, 0.24, 2.41], [6.07, 5.54, 3.3], [1.39, 7.58, 9.71], [5.98, 4.02, 0.66], [6.72, 1.36, 9.83]], "Hf": [[3.31, 1.83, 7.45], [8.11, 5.11, 6.23], [7.27, 7.43, 0.39], [5.97, 2.78, 4.16], [1.62, 4.05, 10.19], [2.6, 9.07, 2.05], [6.61, 7.8, 7.58], [2.79, 8.78, 7.18], [1.29, 4.28, 5.46], [3.83, 6.28, 4.51], [5.88, 3.87, 8.02], [6.98, 1.08, 6.63], [3.98, 6.2, 0.63], [9.56, 1.97, 4.39], [10.01, 7.73, 5.99], [4.91, 9.79, 4.93], [4.68, 9.27, 9.85], [2.21, 1.03, 4.32], [9.03, 9.86, 9.39], [9.91, 9.14, 2.16], [8.69, 5.02, 2.36], [1.49, 0.48, 9.71], [7.56, 7.96, 3.82], [0.94, 6.4, 2.88], [9.31, 5.52, 9.22], [4.21, 1.48, 1.49], [9.73, 1.84, 0.99], [10.1, 2.74, 7.89]], "O": [[3.23, 10.29, 8.57], [1.18, 4.17, 7.75], [5.2, 1.31, 5.26], [5.75, 5.6, 10.42], [8.34, 5.48, 0.45], [6.32, 5.71, 7.19], [7.79, 6.86, 8.94], [2.7, 7.49, 3.29], [0.02, 10.5, 0.7], [8.45, 4.01, 8.03], [4.52, 5.86, 2.49], [7.9, 0.86, 0.58], [2.96, 0.01, 0.64], [6.67, 3.12, 9.85], [5.98, 1.44, 2.48], [8.98, 2.97, 2.49], [6.79, 9.0, 9.41], [9.17, 0.56, 2.77], [5.25, 8.05, 0.81], [0.15, 4.71, 2.31], [3.17, 2.36, 2.99], [0.57, 6.04, 9.95], [0.38, 6.28, 4.88], [1.09, 1.07, 7.6], [3.17, 0.09, 5.97], [7.79, 9.05, 1.94], [6.61, 4.07, 2.3], [7.6, 1.69, 4.61], [3.83, 8.15, 5.61], [7.11, 6.61, 2.3], [0.79, 9.18, 9.19], [6.78, 3.29, 6.28], [2.08, 7.11, 8.07], [4.42, 3.24, 0.74], [7.92, 7.32, 5.89], [9.15, 8.31, 0.12], [2.45, 2.31, 9.3], [10.01, 1.24, 9.38], [3.97, 3.87, 7.63], [9.84, 3.67, 5.77], [6.29, 9.66, 6.52], [5.76, 7.12, 4.38], [0.95, 7.97, 1.48], [1.22, 2.53, 1.1], [2.8, 5.59, 6.1], [9.14, 1.35, 6.6], [2.27, 4.91, 3.79], [9.49, 7.0, 2.73], [2.95, 7.95, 0.03], [3.8, 10.31, 3.25], [10.13, 3.61, 9.88], [0.36, 0.65, 5.05], [1.24, 10.1, 2.99], [0.99, 9.02, 6.32], [5.32, 0.56, 10.48], [5.4, 1.76, 7.89], [9.4, 8.82, 4.35], [2.47, 2.6, 5.78], [2.32, 5.02, 1.32], [7.79, 5.11, 4.25], [4.69, 8.06, 8.19], [3.14, 5.26, 9.52], [9.66, 6.13, 7.24], [7.64, 0.73, 8.51], [0.88, 2.76, 3.85], [6.61, 9.78, 3.85], [5.11, 4.56, 4.52], [9.29, 9.33, 7.45]]}}, "density": {"method": "The volume that VASP's r²SCAN+rVV10 gave after the learned potential's quench.", "known_error": "It was 4% from the measured density (root mean square) in 45 oxide glasses and dense films.", "g_per_cm3": 8.96}, "thermal_conductivity": {"method": "Calculated by the harmonic theory of Allen and Feldman, in r²SCAN+rVV10 without spin, by our plane-wave PAW DFT code. That relaxed the cell's atoms again at its volume, to 0.003 eV/Å, and found its force constants by perturbation theory, at 500 eV and Γ. They were interpolated to 4×4×4 wavevectors, with the long-ranged forces of the Born charges. A mode's diffusivity sums its couplings to the others by the heat flux, and we gave that sum's delta function a Gaussian's standard deviation of 1.2 meV, which is four spacings of the lower half of the modes. The modes have Bose–Einstein statistics, and the structure is frozen at every temperature. Anharmonicity, the long free paths of sound waves, any electrons' heat and a film's interfaces are left out.", "known_error": "It usually reads low, and it failed its check on films. For about 55 bulk oxide glasses at room temperature, it gave a median 0.8 of the measured value, and 0.65 to 1.1 for eight in ten. About a quarter of those were measured as diffusivities, which we multiplied by our own heat capacities. For 19 oxide and nitride films the median was 0.8 too, but that range was 0.5 to 1.6, and it predicted the changes between one laboratory's films no better than assuming none. In–Zn and In–Ga–Zn oxides read 0.45 to 0.75, and no oxide of Hf or Zr could be checked. Other temperatures are nearly unchecked, and the cold values can be much lower still, as Si₃N₄'s was at 100 K.", "at_300_k_w_per_m_k": 0.933, "along_x_y_and_z_at_300_k_w_per_m_k": [0.922, 0.914, 0.962], "by_temperature_w_per_m_k": {"100 K": 0.42, "150 K": 0.603, "200 K": 0.747, "250 K": 0.855, "300 K": 0.933, "400 K": 1.03, "500 K": 1.09, "600 K": 1.12}}, "dielectric_response": {"method": "Perturbation theory in r²SCAN+rVV10 by our DFT code, on a shifted 2×2×2 mesh, with the ions' part from the harmonic modes at Γ. One soft mode can dominate that part in a cell.", "known_error": "These weren't themselves checked against measurements. In 356 oxide cells both constants were a median 2% above those of a method in VASP, whose static constant erred by about 25% against measured oxides. That one was 1.6 to 1.8 times too high for five of nine films with much La or Zr, and only 0.4 to 0.6 of the four highest measured constants, those of Nb₂O₅, SrTa₂O₆, LaLuO₃ and a bismuth borate.", "electronic_dielectric_constant": 4.32, "static_dielectric_constant": 19.9, "mean_born_charges_e": {"Al": 3.11, "Hf": 4.94, "O": -2.4}}, "notes_on_the_results": {"remarks": ["1 of the 6 melts showed Bragg peaks at first, and ended amorphous only when cooled again, faster."]}, "run_times": ["r²SCAN+rVV10 relaxation, perturbation theory with a field and Allen–Feldman sums in our DFT code (104 atoms): 720 s on 16 vCPUs (AMD EPYC)."]}